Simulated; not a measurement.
{"formula": "BaRh", "space_group": "Cmcm", "property": "orbital make-up of the electronic states", "method": {"name": "r²SCAN, with Löwdin's projections of the states", "program": "our DFT code", "known_error": "In our tests on 61 crystals, our DFT code and VASP agreed within 0.05 eV on a centre and 1 point on a share nine times in ten, but another choice of orbitals often changes a share by 10 to 60% of itself, and typically moves a centre by 0.1 eV, or by 0.3 for an early metal's d and 0.7 for a metal's p."}, "notes": ["Our DFT code projects the states on free atoms' orbitals, made orthogonal by Löwdin's method, and our own script averages over energy, so counts and shares are approximate.", "A shell's centre is the mean energy of the middle 80% of its filled states, over all its element's atoms, and its marks are the means around their 10% and 90% points. Its count includes its share of the bonds, so a formally empty shell has one too.", "Energies are from the Fermi level, and states are counted down to −12 eV, or −17 for Ba 5p. A shell may have gaps between its marks, so its centre is a mean and needn't be a level. Weight in a distant band can pull a mark far out, and the centre too.", "Densities of states are of both spins, and are converged to about 5%, except beside narrow peaks and in dips. Those at the Fermi level are averaged over about 0.1 eV, so beside a steep edge they take in its tail.", "The rest of the states lies in shells that aren't named, such as most elements' outer s, or in no orbital, as between the atoms. Most metals' empty p shells aren't projected on, so their neighbours' counts and shares take in part of that weight.", "The empty d shell of Ba is projected on for the shares, and not for the counts.", "The d shell of Ba is wide enough to take in part of the neighbours' states, so its weight at the Fermi level can be too high.", "These states are calculated without spin–orbit coupling, which would split Ba 5p."], "structure": {"cell": {"a": 4.876, "b": 10.713, "c": 4.66}, "sites": [["Ba", "4c", 0, 0.1461, 0.25], ["Rh", "4c", 0, 0.4655, 0.25]], "relaxed_in": "r²SCAN", "starting_structure": "a calculated one, made by putting other elements into a structure from the Materials Project or the Crystallography Open Database and relaxing it with the learned potential PET-OMat"}, "values": {"filled_shells": {"Ba 5p": {"electrons_per_atom": 6.0, "centre_eV": -13.76, "lower_mark_eV": -14.1, "upper_mark_eV": -13.4}, "Rh 4d": {"electrons_per_atom": 8.6, "centre_eV": -2.05, "lower_mark_eV": -3.7, "upper_mark_eV": -0.8}}, "states_at_the_fermi_level_per_eV_per_atom": 0.62, "mean_states_per_eV_per_atom_in_ranges_from_the_fermi_level": {"−1.5 to 0 eV": 1.15, "−0.3 to 0 eV": 0.74, "0 to 0.3 eV": 0.68, "0 to 1.5 eV": 0.73}, "shares_at_the_fermi_level_percent": {"Rh 4d": 57, "Ba 5d": 24, "the rest": 19}, "states_at_the_fermi_level_per_eV_per_atom_of_its_element": {"Ba 5d": 0.29, "Rh 4d": 0.71}}, "ground_state": {"method": "r²SCAN", "program": "our DFT code", "energy_above_hull_meV_per_atom": 6, "magnetic_order": "none"}, "notes_on_the_results": {"notes": ["Within 1.5 eV of the Fermi level the density of states, per eV and atom and averaged over about 0.1 eV, is highest (2.53) at the lower end of that range. Within 1.5 eV of the Fermi level it is lowest (0.51) at −0.70 eV.", "The remaining notes are on the crystal's structure and ground state.", "The crystal lies 6 meV per atom above another structure of this formula, one from Alexandria in space group R-3m."]}, "run_times": {"this_property": ["Our DFT code, r²SCAN single point with density of states, 2 runs (4 atoms, 8×8×8 k-mesh, 3,150-point k-mesh for the density of states): 8 to 16 s each on 16 vCPUs.", "Of these, the runs added for the analysis of the shells (methods run: r²SCAN) used 4.3 vCPU-minutes.", "Of these, the runs added for the analysis of the Fermi level (methods run: r²SCAN) used 2.1 vCPU-minutes.", "A calculation may also rest on runs that weren't added for it."]}}